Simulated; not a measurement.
{"formula": "C12H30IN6NaO6", "space_group": "R-3", "property": "electric field gradients and quadrupole couplings", "method": {"name": "r²SCAN+rVV10", "program": "dft", "known_error": "In our tests on 74 crystals, 83 quadrupole couplings of various elements lay typically 10% from the measured ones, and within 25% four times in five, though small ones can be far off."}, "notes": ["The gradients are for atoms at rest. Vzz is the tensor's principal value of largest size. A coupling is the size of eQVzz/h, for the isotope's tabulated quadrupole moment Q (Stone, IAEA, INDC(NDS)-0833, 2021). A site's number counts its element's sites in the structure's order.", "Spin–orbit coupling is left out, which can move the gradients at and beside I. In our tests it moved some heavy elements' by next to nothing, and Bi's in Bi₂Se₃ by over half.", "Our tests had no ²H, and no ¹⁴N in a molecule. Where water or a CH₃, NH₃ or NH₄ group turns, a measured coupling is an average, and can be far smaller.", "The remaining notes are on the crystal's structure and ground state.", "In a crystal of molecules, the gap in r²SCAN+rVV10 was typically 35 to 45% narrower than by G₀W₀ in our tests.", "With spin–orbit coupling a gap in r²SCAN+rVV10 is usually too narrow, so it needn't be nearer the real one than the gap without."], "caution": "Some of these results are doubtful; see the notes after them.", "structure": {"cell": {"a": 10.838, "c": 14.215}, "sites": [["Na", "3a", 0, 0, 0], ["C", "18f", 0.0266, 0.1457, 0.2431], ["C", "18f", 0.0273, 0.148, 0.7875], ["O", "18f", 0.0321, 0.1735, 0.8859], ["N", "18f", 0.0474, 0.2831, 0.2108], ["H", "18f", 0.0324, 0.5608, 0.0958], ["H", "18f", 0.0252, 0.1448, 0.3203], ["H", "18f", 0.0353, 0.2673, 0.8923], ["H", "18f", 0.0458, 0.245, 0.7506], ["H", "18f", 0.0454, 0.4431, 0.8067], ["I", "3b", 0, 0, 0.5]], "relaxed_in": "r²SCAN+rVV10", "starting_structure": "a measured one from the Crystallography Open Database"}, "values": {"sites": {"Na": {"Vzz_1e21_V_per_m2": -0.9, "asymmetry": 0.0, "isotope": "23Na", "quadrupole_coupling_size_MHz": 2.26, "highest_NQR_line_MHz": 1.13}, "C1": {"Vzz_1e21_V_per_m2": 2.29, "asymmetry": 0.2}, "C2": {"Vzz_1e21_V_per_m2": 3.24, "asymmetry": 0.06}, "O": {"Vzz_1e21_V_per_m2": 15.5, "asymmetry": 0.91, "isotope": "17O", "quadrupole_coupling_size_MHz": 9.59, "highest_NQR_line_MHz": 2.58}, "N": {"Vzz_1e21_V_per_m2": -8.15, "asymmetry": 0.21, "isotope": "14N", "quadrupole_coupling_size_MHz": 4.03, "highest_NQR_line_MHz": 3.23}, "H1": {"Vzz_1e21_V_per_m2": 3.57, "asymmetry": 0.11, "isotope": "2H", "quadrupole_coupling_size_MHz": 0.246, "highest_NQR_line_MHz": 0.192}, "H2": {"Vzz_1e21_V_per_m2": 2.55, "asymmetry": 0.03, "isotope": "2H", "quadrupole_coupling_size_MHz": 0.177, "highest_NQR_line_MHz": 0.134}, "H3": {"Vzz_1e21_V_per_m2": 2.44, "asymmetry": 0.21, "isotope": "2H", "quadrupole_coupling_size_MHz": 0.169, "highest_NQR_line_MHz": 0.135}, "H4": {"Vzz_1e21_V_per_m2": 2.56, "asymmetry": 0.06, "isotope": "2H", "quadrupole_coupling_size_MHz": 0.177, "highest_NQR_line_MHz": 0.135}, "H5": {"Vzz_1e21_V_per_m2": 3.55, "asymmetry": 0.11, "isotope": "2H", "quadrupole_coupling_size_MHz": 0.245, "highest_NQR_line_MHz": 0.19}, "I": {"Vzz_1e21_V_per_m2": -2.92, "asymmetry": 0.0, "Vzz_axis": "along c", "isotope": "127I", "quadrupole_coupling_size_MHz": 48.6, "highest_NQR_line_MHz": 14.6}}}, "ground_state": {"method": "r²SCAN+rVV10", "program": "dft", "energy_above_hull_meV_per_atom": 134, "magnetic_order": "none"}, "notes_on_the_results": {"notes": ["By Löwdin's projections, I's p orbital along the axis of Vzz holds 1.89 electrons, and the two across it 1.91 each on average. These counts move charge from anions to cations, so they compare only between sites with like neighbours, and to about 0.03 electron. In our tests an imbalance of under 0.2 electron followed the gradient poorly.", "Where the asymmetry is near 1, Vzz's sign and axis say little."]}, "run_times": {"this_property": ["r²SCAN+rVV10 single point with electric field gradients (56 atoms, 100 k-points): 11 s on 16 vCPUs (AMD EPYC).", "r²SCAN+rVV10 single point (56 atoms, 100 k-points): 16 s on 16 vCPUs (AMD EPYC).", "Together these used 7.2 vCPU-minutes."]}}